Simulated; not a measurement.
{"formula": "YZrGa3", "space_group": "Cmcm", "property": "optical response and colour of a metal", "method": {"name": "r²SCAN", "program": "dft", "known_error": "In our tests on 21 metals, its reflectance near 633 nm missed the measured one by 4 percentage points in the median, but by 19 to 28 in copper, TiN and AuAl₂, and in an earlier test by 38 in VN."}, "notes": ["The spectrum is that of independent particles, without local fields or spin–orbit coupling. The free electrons' damping isn't calculated, but taken as 0.1 eV. The transitions between bands are smeared by 0.1 eV, and their lifetimes, which would smooth peaks and dips, are left out.", "A reflectance is a flat surface's at normal incidence, and the colour is that of its mirror reflection in daylight. They and ε are means over polarisations. The film is free-standing and has that mean ε, and the sunlight is AM1.5G. The sphere is far smaller than the wavelength, and a value for a range is a mean over photon energy. The dip is the lowest clear local minimum from 390 to 750 nm, and its place is only rough.", "The lowest plasmon is taken as the first energy at which ε₁ rises through zero with an ε₂ under 2, or under 5 if that zero is sharp. The strongest peak of energy loss can lie far higher. Over 8 eV ε₁ often grazes zero, so the plasmon can be many eV wide, and another zero could have counted. Its energy hasn't been tested against measurement."], "structure": {"cell": {"a": 4.025, "b": 24.875, "c": 4.019}, "sites": [["Y", "4c", 0, 0.0753, 0.25], ["Zr", "4c", 0, 0.7938, 0.25], ["Ga", "4c", 0, 0.3769, 0.25], ["Ga", "4c", 0, 0.4747, 0.25], ["Ga", "4c", 0, 0.6819, 0.25]], "relaxed_in": "r²SCAN", "starting_structure": "a calculated one from the Alexandria database"}, "values": {"unscreened_plasma_energy_of_free_electrons_eV": 3.34, "least_unscreened_plasma_energy_over_polarisations_eV": 1.96, "polarisation_of_plasmon_and_onset": "along c", "lowest_plasmon_eV": 14.57, "interband_onset_eV": null, "reflectance_percent": {"450 nm": 42, "550 nm": 46, "633 nm": 49, "650 nm": 49}, "permittivity_at_633_nm": {"ε1": 2.4, "ε2": 16}, "dip_in_reflectance": {"wavelength_nm": 420, "reflectance_percent": 41}, "interband_ε2": {"0.5 eV": 36, "0.75 eV": 29, "1 eV": 26, "1.25 eV": 23, "1.5 eV": 20, "2 eV": 16, "3 eV": 12, "5 eV": 10}, "colour_CIELAB": {"L*": 73, "a*": 1, "b*": 4, "C*": 4}, "sunlight_absorbed_by_an_opaque_piece_percent": 49, "daylight_through_a_10_nm_film_percent": 30, "width_of_hyperbolic_range_eV": 0.0, "absorption_of_a_small_sphere_in_water_um2_per_um3": {"400 to 700 nm": 15, "700 to 1350 nm": 6.3}, "mean_interband_ε2_from_800_to_2500_nm": 26}, "ground_state": {"method": "r²SCAN", "program": "dft", "energy_above_hull_meV_per_atom": 28, "magnetic_order": "none"}, "notes_on_the_results": {"notes": ["The free electrons' plasma energy is 3.34 eV (3.3 along a, 2.0 along b and 4.3 along c). The plasmon is given for light polarised along c, where the crystal conducts best. That polarisation's ε₁ first rises through zero at 0.92 eV, but with an ε₂ of 21 that is too damped to count as a plasmon. The lowest zero that is sharp, or has little loss, is the plasmon at 14.57 eV.", "For light polarised along c, the ε₂ of the transitions between bands is already over 1 at 0.3 eV, the lowest energy that is looked at, so no onset is given. A clear window, in which it stays under 1 just above the plasmon, is looked for only where the plasmon lies under 5 eV.", "At 633 nm, by axis, ε is 9.1 + 13i along a, 0.42 + 20i along b and −2.4 + 15i along c. Depending on the polarisation, it reflects 41% along a, 54% along b and 52% along c, a contrast of 12 points by the unrounded values.", "The absorption of a small sphere of it in water has no strong, clear peak between 0.5 and 5 eV, but rises to 50 μm² per μm³ by 5 eV. The sphere's plasmon needs ε₁ near −3.5 and a small ε₂.", "From 0.3 eV, the lowest energy that is looked at, to 0.93 eV, ε₁ is negative for one polarisation and positive for another, and that is the widest of several such stretches. But to count as hyperbolic it has to be larger in size than ε₂ in both, and no such range is 0.05 eV wide. Within that stretch it comes nearest at 0.64 eV, where ε is −14 + 30i along a, 18 + 47i along b and −27 + 28i along c."]}, "run_times": {"this_property": ["r²SCAN single point with independent-particle optics (10 atoms, 288 k-points, 72-point k-mesh for the optics, 142 bands, k·p interpolation between the k-points): 75 s on 4 vCPUs (AMD EPYC)."]}}